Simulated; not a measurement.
{"formula": "NaHgBi", "space_group": "F-43m", "property": "relaxed structure and formation energy", "method": {"name": "r²SCAN+rVV10", "program": "our DFT code"}, "notes": ["A learned potential took the relaxation's first steps, and DFT finished it. No distortion of lower symmetry was looked for, except any that an order of spins or orbitals brings, so the crystal may be unstable against one.", "The values with spin–orbit coupling rest on a further run, with no atom moved. All the others leave it out. In our tests on six compounds, our DFT code and VASP differed by 0.01 eV per atom on average in the coupling's effect on the formation energy.", "The hull is built from a list of measured and predicted phases of these elements, in the same method. Most of those were relaxed by a learned potential and then loosely by DFT, which in a few left the potential's cell as it was.", "Without spin–orbit coupling, which lowers free atoms of Tl, Pb, Bi and Po, the cohesive energy is too high.", "The states at the Fermi level are averaged over about 0.1 eV.", "The formation energy is relative to bcc Na, solid Hg and rhombohedral Bi."], "structure": {"cell": {"a": 7.067}, "sites": [["Na", "4a", 0, 0, 0], ["Hg", "4b", 0.5, 0.5, 0.5], ["Bi", "4c", 0.25, 0.25, 0.25]], "relaxed_in": "r²SCAN+rVV10", "before_relaxation": {"source": "a calculated one from the Open Quantum Materials Database", "space_group": "F-43m", "cell": {"a": 7.186}, "sites": [["Na", "4a", 0, 0, 0], ["Hg", "4b", 0.5, 0.5, 0.5], ["Bi", "4c", 0.25, 0.25, 0.25]]}}, "values": {"formation_energy_eV_per_atom": -0.193, "energy_above_hull_meV_per_atom": 75, "cohesive_energy_eV_per_atom": 1.67, "band_gap_eV": 0.0, "states_at_fermi_level_per_eV_per_atom": 0.11, "unenhanced_sommerfeld_coefficient_mJ_per_K2_per_mol_of_atoms": 0.27, "density_g_per_cm3": 8.14, "volume_Å3_per_atom": 29.42, "magnetic_order": "none", "formation_energy_with_spin_orbit_eV_per_atom": -0.231, "band_gap_with_spin_orbit_eV": 0.0, "states_at_fermi_level_with_spin_orbit_per_eV_per_atom": 0.11, "dimensions_of_bonding": 3, "is_polar": false, "nearest_neighbours_Å": {"Hg–Bi": 3.06, "Na–Bi": 3.06}, "neighbours": {"Na": "4 Bi at 3.06 Å and 6 Hg at 3.53 Å", "Hg": "4 Bi at 3.06 Å and 6 Na at 3.53 Å", "Bi": "4 Hg at 3.06 Å and 4 Na at 3.06 Å"}, "lowest_mixture_of_other_formulas": [{"formula": "NaBi", "space_group": "P4/mmm", "share_of_atoms": 0.444, "formation_energy_eV_per_atom": -0.387, "structure_is_from": "the Materials Project"}, {"formula": "NaHg3", "space_group": "P6_3/mmc", "share_of_atoms": 0.444, "formation_energy_eV_per_atom": -0.217, "structure_is_from": "the Materials Project"}, {"formula": "Bi", "share_of_atoms": 0.111}], "energy_above_that_mixture_meV_per_atom": 75}, "notes_on_the_results": {"notes": ["Another structure of this formula, one from OQMD in space group F-43m too but with its atoms arranged differently, lies 75 meV per atom below the crystal. That structure has a formation energy of −0.268 eV per atom and 28.5 Å³ per atom, and is listed with 3 atoms in its primitive cell. On its own mesh of k-points, that structure's gap is zero in r²SCAN+rVV10.", "No lower state came from starting with parallel spins.", "It has no gap, as the valence and conduction bands overlap, by at least 0.46 eV.", "With spin–orbit coupling it has no gap, as the valence and conduction bands overlap by at least 0.97 eV. Without it there is none, as they overlap by at least 0.46 eV. The two overlaps come from different k-points, so a change in them needn't all be the coupling's."], "on_the_method": {"known_error": "On compounds with a large volume per atom in our tests, it missed measured formation enthalpies by 0.06 eV per atom and volumes by 1.7% on average. Its competing phases and elements may have used any of our builds. Put on one zero, their energies agreed within 0.13 meV per atom in nine of ten, but about one magnetic run in fifty ended in another state."}}, "run_times": {"relaxation_and_ground_state": ["The learned potential PET-MAD, first guess at the structure, which DFT may not use (3 atoms): 13 s on 4 vCPUs (Intel Xeon).", "Our DFT code, r²SCAN+rVV10 single point, 4 runs (3 atoms): from 5 s (5×5×5 k-mesh, spin-polarised) to 6 s (7×7×7 k-mesh, spin-polarised, light settings) on 4 vCPUs (Intel Xeon), summing to 21 s.", "Our DFT code, r²SCAN+rVV10 relaxation, 2 runs (3 atoms, 4 steps): 13 s (432 k-points) and 21 s (13×13×13 k-mesh) on 4 vCPUs (Intel Xeon).", "Our DFT code, r²SCAN+rVV10 single point with band energies, 3 runs (3 atoms, 8×8×8 k-mesh): from 8 s (bands at 12 k-points) to 12 s (bands at 298 k-points) on 4 vCPUs (Intel Xeon), summing to 32 s.", "Our DFT code, r²SCAN+rVV10 single point with density of states (3 atoms, 12×12×12 k-mesh): 16 s on 4 vCPUs (Intel Xeon).", "Our DFT code, r²SCAN+rVV10+SOC single point with density of states (3 atoms, 12×12×12 k-mesh): 15 s on 16 vCPUs (Intel Xeon).", "Our DFT code, r²SCAN+rVV10+SOC single point with band energies (3 atoms, 12×12×12 k-mesh, bands at 8 k-points): 9 s on 16 vCPUs (Intel Xeon).", "Together these used 14 vCPU-minutes."]}}